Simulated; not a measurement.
{"formula": "V6O7F5", "space_group": "P1", "property": "magnetic ground state among collinear orders", "method": {"name": "r²SCAN+U (U = 1 eV on V)", "program": "dft", "known_error": "On oxides and halides with a U in our tests, it told rightly whether a magnet has a net moment or is an antiferromagnet in 158 of 184, missed measured ordered moments by 0.3 μB on average, and gave an order to 10 of 11 that really have none. Its competing phases and elements may have used any of our builds. Put on one zero, their energies agreed within 0.13 meV per atom in nine of ten, but about one magnetic run in fifty ended in another state."}, "notes": ["The moments are spins alone, and a site's is that within a sphere whose radius is about 0.4 of its atom's shortest bond.", "A label such as V1 counts that element's sites, in the structure's order.", "In our tests on oxides, the gap in r²SCAN with a U missed measured ones by 0.5 eV on average, and was about as often too wide as too narrow."], "caution": "Some of these results are doubtful; see the notes after them.", "structure": {"cell": {"a": 5.509, "b": 5.522, "c": 7.25, "alpha": 71.71, "beta": 72.5, "gamma": 72}, "sites": [["V", "1a", 0, 0, 0], ["V", "1a", 0.0015, 0.9331, 0.4779], ["V", "1a", 0.29, 0.35, 0.1663], ["V", "1a", 0.2903, 0.3089, 0.6768], ["V", "1a", 0.6447, 0.6581, 0.8332], ["V", "1a", 0.6515, 0.6458, 0.3212], ["O", "1a", 0.0793, 0.0862, 0.206], ["O", "1a", 0.2831, 0.6707, 0.4994], ["O", "1a", 0.3614, 0.9591, 0.8282], ["O", "1a", 0.5402, 0.5441, 0.1319], ["O", "1a", 0.7514, 0.7545, 0.5264], ["O", "1a", 0.9444, 0.3513, 0.8297], ["O", "1a", 0.9978, 0.6375, 0.1569], ["F", "1a", 0.1975, 0.2091, 0.4675], ["F", "1a", 0.403, 0.4282, 0.8658], ["F", "1a", 0.6045, 0.0263, 0.1562], ["F", "1a", 0.6842, 0.2693, 0.5039], ["F", "1a", 0.8943, 0.8878, 0.7863]], "relaxed_in": "r²SCAN+U (U = 1 eV on V)", "starting_structure": "a calculated one from the Materials Project"}, "values": {"magnetic_order": "ferromagnetic", "kind_of_order_is_decided_in_this_method": true, "net_moment_μB_per_formula_unit": 11.0, "magnetisation_T": 0.66, "site_moments_μB": {"V1": 1.47, "V2": 1.01, "V3": 1.53, "V4": 1.49, "V5": 1.54, "V6": 1.53, "O1": -0.07, "O2": -0.09, "O3": -0.07, "O4": -0.06, "O5": -0.07, "O6": -0.07, "O7": -0.07, "F2": 0.04}, "list_of_orders": [{"order": "parallel spins", "energy_meV_per_magnetic_atom": 0}, {"order": "spins opposed in none of the V1–V4 pairs at 2.81 Å, all of the V2–V5 pairs at 3.03 Å, none of the V3–V5 pairs at 3.03 Å, none of the V2–V3 pairs at 3.13 Å, none of the V3–V6 pairs at 3.52 Å, none of the V4–V5 pairs at 3.52 Å and none of the V1–V5 pairs at 3.57 Å", "energy_meV_per_magnetic_atom": 14.4}, {"order": "spins opposed in none of the V1–V4 pairs at 2.81 Å, none of the V2–V5 pairs at 3.03 Å, all of the V3–V5 pairs at 3.03 Å, none of the V2–V3 pairs at 3.13 Å, none of the V3–V6 pairs at 3.52 Å, none of the V4–V5 pairs at 3.52 Å and none of the V1–V5 pairs at 3.57 Å", "energy_meV_per_magnetic_atom": 17.4}, {"order": "spins opposed in all of the V1–V4 pairs at 2.81 Å, none of the V2–V5 pairs at 3.03 Å, none of the V3–V5 pairs at 3.03 Å, none of the V2–V3 pairs at 3.13 Å, none of the V3–V6 pairs at 3.52 Å, all of the V4–V5 pairs at 3.52 Å and none of the V1–V5 pairs at 3.57 Å", "energy_meV_per_magnetic_atom": 34}]}, "ground_state": {"method": "r²SCAN+U", "program": "dft", "energy_above_hull_meV_per_atom": 28}, "notes_on_the_results": {"notes": ["By their coarse meshes of k-points, the list's energies can be several meV off.", "This is the lowest state found from 46 collinear starts. The list's distances and energies, per V, are from rougher runs with fewer k-points, on the structure relaxed from parallel spins. With the two compared states relaxed and with the full k-points, the best other state of short period (spins opposed in none of the V1–V4 pairs at 2.81 Å, none of V2–V5 at 3.03 Å, all of V3–V5 at 3.03 Å, all of V2–V3 at 3.13 Å, all of V3–V6 at 3.52 Å, none of V4–V5 at 3.52 Å and none of V1–V5 at 3.57 Å) lies 19.2 meV per V higher. An order that turns over less often, as with two layers up and two down, or unevenly, as with one spin in four, lies closer to parallel spins, at +11.9 meV per V with the full k-points, but isn't counted as the best other state. At least one more order whose period is longer than the shortest in its direction lies closer too, and isn't counted either. The list leaves out further states, from +17.5 up.", "The electrons with a U may settle in several states, and this is the lowest that a search found in this cell."]}}